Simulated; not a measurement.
{"material": "amorphous Si₂₉Te₃₉S₃₂", "family": "selector and phase-change alloys", "design": {"base": "Te", "second": "Si", "second_percent": 29, "third": "S", "third_percent": 32, "fourth": null, "fourth_percent": 0}, "nominal_atomic_percent": {"S": 32.0, "Si": 29.0, "Te": 39.0}, "method": "One cell of this glass, which learned potentials quenched from the melt and DFT then relaxed. One cell's values scatter about the glass's. The melts were cooled under a load, which was chosen to bring six trial glasses near their measured densities. So fast a quench leaves more disorder than a real glass has, and the composition may really crystallise or unmix. VASP then calculated the cells in r²SCAN+rVV10 at one k-point, without spin. A learned potential proposes how the ions follow a strain or a field, and directions in which it slides are pinned. That can leave one cell's modulus a fifth too high. The moduli are Voigt's averages, an upper bound. Neighbours are counted within 0.4 Å of the sum of their covalent radii but not across four-membered rings, and their means are over the atoms. The mean bond length averages each kind of bond's median. The formation energy is from the elements' crystals and molecules, with no correction. The electrons' responses are plain r²SCAN's. The spectrum is of independent electrons on a finer mesh, with the empty bands raised by HSE06's shift. Tauc's line is fitted where α is 100,000 to 400,000 per cm. The index is at 1550 nm, from that spectrum alone. The index leaves out the defects' absorption, below the Tauc gap or under 0.25 eV in r²SCAN. A nearly gapless cell's index can be a fifth from the others'.", "check_against_measurements": {"summary": "Against measurements on chalcogenide films and glasses, this method's mean error, and its root-mean-square error in a change, were: density 3% low and 4% (32 cases, and 1 with no value); Young's modulus 14% low and 20% (32 cases); index 7% high and 11% (18 cases); dielectric constant κ 4% high and 24% (8 cases, and 2 with no value); Tauc gap 22% low and 29% (27 cases). Over amorphous materials of all sorts, they were 1% high and 2% for 50 bond lengths, and 1% high and 13% for 53 coordination numbers. Between like materials the Tauc gap did no better than predicting no change. There were too few cases to judge dielectric constant κ. No formation energy or thermal conductivity was compared.", "properties": {"density": {"bar": "met", "least_change_taken_as_resolved": "10%"}, "Young's modulus": {"bar": "missed, with an error in a change of 20%, against a bar of 13% and 44% for predicting no change", "least_change_taken_as_resolved": "22%"}, "refractive index": {"bar": "missed, with an error in a change of 11%, against a bar of 3.5% and 22% for predicting no change", "least_change_taken_as_resolved": "13%"}, "mean bond length": {"bar": "missed, with an error in a change of 2.7% among films, against a bar of 2% and 22% for predicting no change", "least_change_taken_as_resolved": "4%"}, "mean coordination number": {"bar": "missed, with an error in a change of 13% (15% among films), against a bar of 10% and 69% for predicting no change", "least_change_taken_as_resolved": "17%"}}, "failed": {"Tauc gap, between like materials": "an error in a change of 29%, against a bar of 9% and 24% for predicting no change"}}, "atoms_in_the_cell": {"S": 32, "Si": 29, "Te": 39}, "density_g_per_cm3": 3.415, "youngs_modulus_gpa": 12.673, "mean_coordination": 2.58, "mean_bond_length_angstrom": 2.362, "formation_energy_ev_per_atom": -0.286, "bulk_modulus_gpa": 9.27, "shear_modulus_gpa": 4.981, "failures": [], "structure_from_the_learned_potential": {"cubic_cell_side_angstrom": 14.913, "positions_angstrom": {"S": [[7.057, 12.936, 1.924], [5.572, 9.006, 7.789], [8.697, 0.872, 0.346], [13.153, 4.823, 3.539], [0.975, 5.261, 1.63], [1.686, 11.282, 2.496], [0.952, 4.225, 12.368], [10.019, 13.847, 3.037], [4.702, 10.549, 10.477], [11.368, 4.925, 6.662], [2.96, 8.02, 2.699], [9.74, 4.376, 3.894], [5.22, 12.462, 7.507], [0.364, 12.436, 14.353], [3.313, 7.261, 9.577], [14.657, 1.013, 14.104], [0.632, 8.106, 11.557], [2.755, 13.888, 9.254], [14.712, 3.81, 6.219], [1.299, 11.304, 11.148], [0.708, 8.609, 0.425], [9.414, 5.375, 10.796], [2.87, 3.04, 14.671], [11.805, 13.723, 14.665], [2.289, 10.322, 7.943], [2.608, 14.36, 0.812], [14.614, 7.822, 3.748], [12.385, 6.793, 11.807], [2.461, 14.587, 12.375], [12.002, 1.88, 4.951], [1.845, 3.38, 8.985], [14.308, 13.902, 10.804]], "Si": [[4.456, 4.267, 2.627], [11.631, 3.961, 4.776], [10.476, 7.245, 10.896], [8.145, 5.426, 12.546], [14.825, 2.87, 8.156], [2.37, 9.587, 1.357], [8.842, 12.066, 2.777], [3.025, 4.279, 12.903], [2.988, 4.89, 0.877], [1.499, 13.397, 10.889], [5.961, 10.903, 8.749], [2.119, 12.295, 0.678], [1.175, 6.978, 9.801], [13.159, 8.766, 8.845], [13.113, 0.324, 0.542], [0.749, 4.696, 10.296], [9.204, 14.628, 10.952], [13.491, 8.504, 11.149], [1.192, 14.375, 14.089], [0.992, 7.333, 2.118], [3.098, 12.321, 7.775], [9.868, 5.876, 5.453], [14.127, 1.905, 5.425], [3.826, 9.256, 8.994], [9.394, 12.85, 7.757], [14.165, 11.771, 10.64], [8.285, 14.7, 2.126], [12.709, 6.891, 3.22], [10.02, 14.702, 13.942]], "Te": [[10.843, 8.018, 4.52], [6.193, 7.308, 4.842], [10.777, 11.476, 6.154], [4.576, 3.474, 11.111], [9.378, 8.895, 12.463], [12.033, 2.378, 1.437], [5.352, 2.136, 1.609], [2.82, 4.02, 4.542], [6.859, 0.19, 10.169], [7.936, 14.237, 6.243], [4.254, 14.701, 4.786], [8.332, 11.177, 9.383], [7.748, 6.072, 6.769], [13.883, 14.186, 2.696], [12.643, 10.58, 12.272], [8.829, 12.872, 12.72], [3.741, 6.456, 13.971], [14.864, 7.374, 7.638], [12.208, 7.387, 0.795], [6.933, 7.612, 12.68], [6.522, 5.725, 2.664], [12.218, 10.095, 1.527], [9.55, 10.492, 0.961], [9.224, 4.955, 14.787], [10.758, 8.09, 8.535], [8.295, 10.967, 4.989], [11.885, 4.241, 14.322], [7.223, 1.537, 3.594], [10.922, 14.211, 9.17], [0.633, 1.378, 3.406], [13.551, 11.208, 8.243], [3.865, 10.729, 14.64], [14.466, 0.49, 7.477], [10.47, 1.517, 12.184], [6.737, 3.401, 12.873], [7.616, 1.513, 7.924], [4.173, 2.17, 6.115], [13.308, 3.975, 9.81], [2.123, 13.149, 5.616]]}}, "structure_relaxed_by_dft": {"cubic_cell_side_angstrom": 14.91, "positions_angstrom": {"S": [[7.074, 12.976, 1.859], [5.636, 8.925, 7.952], [8.752, 0.936, 0.369], [13.096, 4.806, 3.464], [0.953, 5.261, 1.729], [1.633, 11.313, 2.511], [0.901, 4.091, 12.362], [10.012, 13.861, 3.042], [4.736, 10.605, 10.525], [11.379, 4.916, 6.621], [2.91, 8.038, 2.821], [9.698, 4.272, 3.908], [5.265, 12.39, 7.472], [0.372, 12.391, 14.319], [3.313, 7.274, 9.776], [14.617, 0.947, 13.995], [0.533, 8.104, 11.625], [2.82, 13.83, 9.24], [14.709, 3.867, 6.169], [1.317, 11.284, 11.148], [0.709, 8.595, 0.502], [9.307, 5.373, 10.752], [2.776, 3.032, 14.736], [11.779, 13.69, 14.648], [2.337, 10.257, 7.992], [2.578, 14.354, 0.782], [14.532, 7.822, 3.81], [12.272, 6.799, 11.807], [2.466, 14.564, 12.347], [12.053, 1.859, 4.91], [1.844, 3.469, 8.942], [14.337, 13.873, 10.742]], "Si": [[4.471, 4.256, 2.637], [11.62, 3.927, 4.746], [10.382, 7.227, 10.856], [8.112, 5.406, 12.552], [14.849, 2.925, 8.094], [2.346, 9.588, 1.451], [8.839, 12.097, 2.722], [2.951, 4.226, 12.95], [2.945, 4.881, 0.943], [1.525, 13.372, 10.853], [5.992, 10.883, 8.786], [2.094, 12.288, 0.688], [1.176, 6.98, 9.91], [13.131, 8.736, 8.85], [13.104, 0.301, 0.478], [0.739, 4.688, 10.327], [9.225, 14.726, 10.9], [13.401, 8.493, 11.162], [1.178, 14.331, 14.046], [0.962, 7.337, 2.206], [3.149, 12.246, 7.781], [9.835, 5.803, 5.427], [14.173, 1.957, 5.364], [3.863, 9.24, 9.103], [9.446, 12.88, 7.684], [14.192, 11.746, 10.639], [8.295, 14.733, 2.117], [12.666, 6.885, 3.206], [10.025, 14.728, 13.945]], "Te": [[10.705, 7.956, 4.422], [6.164, 7.276, 4.902], [10.816, 11.47, 6.096], [4.522, 3.375, 11.191], [9.24, 8.909, 12.357], [12.087, 2.399, 1.348], [5.309, 2.117, 1.593], [2.883, 4.001, 4.59], [6.937, 0.413, 10.051], [7.921, 14.268, 6.225], [4.233, 14.655, 4.866], [8.382, 11.249, 9.356], [7.738, 5.984, 6.777], [13.929, 14.232, 2.653], [12.618, 10.608, 12.268], [8.776, 12.966, 12.659], [3.651, 6.421, 13.99], [0.005, 7.374, 7.714], [12.264, 7.436, 0.775], [6.852, 7.561, 12.708], [6.496, 5.754, 2.676], [12.232, 10.123, 1.553], [9.599, 10.584, 0.874], [9.326, 5.093, 14.742], [10.741, 8.043, 8.483], [8.352, 10.946, 4.925], [11.965, 4.311, 14.291], [7.151, 1.507, 3.611], [10.963, 14.21, 9.155], [0.686, 1.428, 3.346], [13.544, 11.166, 8.253], [3.885, 10.704, 14.743], [14.589, 0.537, 7.406], [10.547, 1.543, 12.198], [6.692, 3.406, 12.928], [7.861, 1.633, 7.796], [4.203, 2.142, 6.176], [13.303, 3.976, 9.771], [2.127, 13.027, 5.621]]}}, "run_times": ["melt and quench on a learned NEP in LAMMPS, and an anneal on PET-MAD-S 1.6, 6 runs (100 atoms): 636 to 685 s each on 4 vCPUs (Intel Xeon).", "r²SCAN+rVV10 relaxation in VASP, 6 runs (100 atoms): 364 to 888 s each on 16 vCPUs (AMD EPYC, Intel Xeon).", "r²SCAN response to a field in VASP, 3 runs (100 atoms): 1,116 to 6,728 s each on 16 vCPUs (AMD EPYC, Intel Xeon).", "r²SCAN+rVV10 force constants in VASP, 2 runs (100 atoms): 586 to 594 s each on 16 vCPUs (Intel Xeon).", "r²SCAN+rVV10 elastic constants in VASP, 6 runs (100 atoms): 955 to 1,982 s each on 16 vCPUs (AMD EPYC, Intel Xeon).", "HSE06 levels in VASP, 4 runs (100 atoms): 148 to 274 s each on 16 vCPUs (AMD EPYC, Intel Xeon).", "r²SCAN optical spectrum in VASP, 4 runs (100 atoms): 477 to 952 s each on 16 vCPUs (AMD EPYC, Intel Xeon).", "r²SCAN response to a field in VASP, with no result: 6,300 s on 16 vCPUs (Intel Xeon)."]}